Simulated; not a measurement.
{"formula": "Tm3Ni13B2", "space_group": "P6/mmm", "property": "Bader charges", "method": {"name": "r²SCAN, with Bader's analysis of the density", "program": "our DFT code", "known_error": "In our tests on ten compounds of lanthanides with 4f in the core, our DFT code's charge on the lanthanide was 0.03 to 0.08 e higher than VASP's, and no other element's differed by more."}, "notes": ["Sites are numbered by element in the order of the structure's list, and are given only where an element's atoms differ by 0.05 e or more.", "A Bader charge is not an oxidation state: in a salt it's usually smaller, and in an alloy it also counts how the atoms share the space.", "Our own script averages the atoms' charges, and gives any maximum of the density on a bond between two like atoms of a non-metal or metalloid to those atoms.", "Electrons between the atoms, as in an electride, count as an atom's unless the density has a maximum there.", "The remaining notes are on the crystal's structure and ground state.", "Tm is calculated as trivalent, with its 4f electrons held in the core, so their moment and levels are left out. Its PAW file is pslibrary's, regenerated with an added f projector that was set by agreement with VASP."], "caution": "The crystal's structure or ground state is in some doubt; see the notes after the results.", "values": {"mean_charges_e": {"Tm": 1.65, "Ni": -0.33, "B": -0.32}, "charges_of_unlike_sites_e": {"Ni1": -0.33, "Ni2": -0.36, "Ni3": -0.31}, "mean_basin_volumes_Å3": {"Tm": 14.1, "Ni": 12.6, "B": 7.6}}, "structure": {"cell": {"a": 4.86, "c": 10.778}, "sites": [["Tm", "1a", 0, 0, 0], ["Tm", "2e", 0, 0, 0.327], ["Ni", "3g", 0.5, 0, 0.5], ["Ni", "4h", "1/3", "2/3", 0.3198], ["Ni", "6i", 0.5, 0, 0.1342], ["B", "2c", "1/3", "2/3", 0]], "relaxed_in": "r²SCAN", "starting_structure": "a calculated one from the Materials Project"}, "ground_state": {"method": "r²SCAN", "program": "our DFT code", "energy_above_hull_meV_per_atom": 3, "magnetic_order_without_4f_moments": "antiferromagnetic", "kind_of_order_is_decided_in_this_method": false}, "notes_on_the_results": {"notes": ["The remaining notes are on the crystal's structure and ground state.", "The magnetic order is undecided, since the lowest states are too close to rank with confidence. DFT often gives a metal weak moments, outside its 4f shells, that the real one lacks, so this one's may not be real. In the real crystal, ordered 4f spins can induce such weak moments, and set their order."]}, "run_times": {"this_property": ["Our DFT code, r²SCAN single point with Bader charges (36 atoms, 300 k-points, spin-polarised): 2.5 min on 16 vCPUs (Intel Xeon)."]}}